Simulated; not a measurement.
{"formula": "BaMgSiO4", "space_group": "P6_3", "property": "relaxed structure and formation energy", "method": {"name": "r²SCAN", "program": "dft", "known_error": "On oxides and halides in our tests, it missed measured formation enthalpies by 0.07 eV per atom and volumes by 1% on average. Its competing phases and elements may have used any of our builds. Put on one zero, their energies agreed within 0.13 meV per atom in nine of ten, but about one magnetic run in fifty ended in another state."}, "notes": ["A learned potential took the relaxation's first steps, and DFT finished it. No distortion of lower symmetry was looked for, except any that an order of spins or orbitals brings, so the crystal may be unstable against one.", "The hull is built from a list of measured and predicted phases of these elements, in the same method. Most of those were relaxed by a learned potential and then loosely by DFT, which in a few left the potential's cell as it was.", "A label such as Ba1 counts that element's sites, in the structure's order.", "The formation energy is relative to bcc Ba, hcp Mg, diamond Si and O₂ molecules.", "Our list of phases has no other structure of this formula, so none was compared.", "The gap in r²SCAN is typically 20 to 30% too narrow, by our tests."], "structure": {"cell": {"a": 9.128, "c": 8.757}, "sites": [["Ba", "2a", 0, 0, 0], ["Ba", "2b", "1/3", "2/3", 0.0172], ["Ba", "2b", "1/3", "2/3", 0.5247], ["Mg", "6c", 0.0124, 0.3317, 0.2132], ["Si", "6c", 0.0116, 0.3398, 0.8179], ["O", "6c", 0.0619, 0.3498, 0.9982], ["O", "6c", 0.0908, 0.236, 0.7326], ["O", "6c", 0.0939, 0.5343, 0.7568], ["O", "6c", 0.194, 0.7632, 0.3005]], "relaxed_in": "r²SCAN", "before_relaxation": {"source": "a calculated one from the Materials Project", "space_group": "P6_3", "cell": {"a": 9.242, "c": 8.883}, "sites": [["Ba", "2a", 0, 0, 0], ["Ba", "2b", "1/3", "2/3", 0.0091], ["Ba", "2b", "1/3", "2/3", 0.517], ["Mg", "6c", 0.0113, 0.3337, 0.2092], ["Si", "6c", 0.0112, 0.3388, 0.8138], ["O", "6c", 0.0568, 0.35, 0.9945], ["O", "6c", 0.0931, 0.2355, 0.7331], ["O", "6c", 0.0954, 0.5327, 0.7517], ["O", "6c", 0.1935, 0.7631, 0.2927]]}}, "values": {"formation_energy_eV_per_atom": -3.163, "energy_above_hull_meV_per_atom": 22, "cohesive_energy_eV_per_atom": 5.99, "band_gap_eV": 4.85, "gap_is_direct": true, "least_direct_gap_eV": 4.85, "density_g_per_cm3": 4.0, "volume_Å3_per_atom": 15.04, "magnetic_order": "none", "dimensions_of_bonding": 3, "is_polar": true, "nearest_neighbours_Å": {"Si–O": 1.63, "Mg–O": 1.92, "Ba–O": 2.71}, "neighbours": {"Ba1 and Ba2": "9 O at 2.71 to 3.11 Å", "Ba3": "6 O (3 at 2.72 and 3 at 2.78 Å) [3 more O at 3.54 Å]", "Mg": "4 O (1 at 1.92 and 3 at 1.94 Å) [MgO₄ tetrahedron, angles 101 to 120°]", "Si": "4 O at 1.63 Å [SiO₄ tetrahedron, angles 106 to 113°]", "O1, O2 and O3": "1 Si at 1.63 Å, 1 Mg at 1.92 to 1.94 Å and 2 Ba at 2.71 to 3.00 Å", "O4": "1 Si at 1.63 Å, 1 Mg at 1.94 Å and 2 Ba at 2.72 and 3.11 Å"}, "shortest_distances_of_other_pairs_Å": {"Mg–Si": 3.14, "Ba–Si": 3.44, "Ba–Mg": 3.45}, "lowest_mixture_of_other_formulas": [{"formula": "Ba2MgSi2O7", "space_group": "P-42_1m", "share_of_atoms": 0.857, "formation_energy_eV_per_atom": -3.221, "structure_is_from": "the Materials Project"}, {"formula": "MgO", "space_group": "Fm-3m", "share_of_atoms": 0.143, "formation_energy_eV_per_atom": -2.973, "structure_is_from": "the Materials Project"}], "energy_above_that_mixture_meV_per_atom": 22}, "notes_on_the_results": {"notes": ["Through their 9 O, Ba1 and Ba2 each share faces with 2 Ba, edges with 3 Mg and 3 Si, and corners with 3 Ba, 3 Mg and 3 Si. Through its 6 O, Ba3 shares faces with 2 Ba, and corners with 6 Mg and 6 Si. Through its 4 O, Mg shares edges with 2 Ba, and corners with 4 Ba and 4 Si. Through its 4 O, Si shares edges with 2 Ba, and corners with 4 Ba and 4 Mg.", "The relaxed crystal is itself among the listed phases, one from the Materials Project, and the Materials Project or the COD lists a sample in its space group.", "No moments survive from a start with parallel spins.", "The band gap is direct, at Γ. The valence bands are as high at M, to within 0.01 eV."]}, "run_times": {"relaxation_and_ground_state": ["The learned potential PET-MAD, first guess at the structure, which DFT may not use (42 atoms): 17 s on 4 vCPUs (AMD EPYC).", "r²SCAN single point, 2 runs (42 atoms): 16 s (80 k-points) and 20 s (3×3×3 k-mesh, spin-polarised) on 16 vCPUs (AMD EPYC).", "r²SCAN relaxation (42 atoms, 3×3×3 k-mesh, 5 steps): 19 s on 16 vCPUs (AMD EPYC).", "r²SCAN single point with band energies, 2 runs (42 atoms, 3×3×3 k-mesh): 34 s (bands at 29 k-points) and 41 s (bands at 47 k-points) on 16 vCPUs (AMD EPYC).", "Together these used 36 vCPU-minutes."]}}